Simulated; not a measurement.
{"formula": "KBa4Np3O12", "space_group": "Im-3m", "property": "relaxed structure and formation energy", "method": {"name": "r²SCAN", "program": "dft", "known_error": "On compounds of Pa to Cm in our tests, with or without rVV10, it missed over 50 measured formation enthalpies by 0.07 to 0.08 eV per atom and 147 volumes by 2.2% on average."}, "notes": ["A learned potential took the relaxation's first steps, and DFT finished it. No distortion of lower symmetry was looked for, except any that an order of spins or orbitals brings, so the crystal may be unstable against one.", "The values with spin–orbit coupling rest on a further run, with no atom moved and the spins started along c. All the others leave it out. With Pa to Cm we haven't tested the coupling's effect on the formation energy against measurement, and it can differ much between functionals and between programs.", "The hull is built from a list of measured and predicted phases of these elements, in the same method. Most of those were relaxed by a learned potential and then loosely by DFT, which in a few left the potential's cell as it was.", "In our tests the cohesive energies of Th to Cm missed by up to 1 eV per atom.", "A label such as O1 counts that element's sites, in the structure's order.", "The formation energy is relative to bcc K, bcc Ba, α-Np and O₂ molecules.", "Our list of phases has no other structure of this formula, so none was compared.", "A partly filled 5f shell has several states in r²SCAN, and a calculation can end in one that is up to 0.1 eV per atom above the lowest, with another gap and another ranking of the magnetic orders.", "The moments on neptunium are the spins alone, without the orbital moment, which opposes the spin and is usually as large or larger. The real moments on neptunium, and their order, may be quite different, or they may vanish.", "Neptunium has no stable isotope, so this crystal is radioactive.", "With spin–orbit coupling a gap in r²SCAN is usually too narrow, so it needn't be nearer the real one than the gap without.", "r²SCAN can choose the wrong magnetic order, or give one to a crystal that really has none."], "caution": "Some of these results are doubtful; see the notes after them.", "values": {"formation_energy_eV_per_atom": -3.174, "energy_above_hull_meV_per_atom": 40, "cohesive_energy_eV_per_atom": 5.98, "band_gap_eV": 0.93, "density_g_per_cm3": 7.14, "volume_Å3_per_atom": 17.34, "magnetic_order": "antiferromagnetic", "kind_of_order_is_decided_in_this_method": true, "net_moment_μB_per_formula_unit": 0.0, "formation_energy_with_spin_orbit_eV_per_atom": -3.2, "band_gap_with_spin_orbit_eV": 0.77, "dimensions_of_bonding": 3, "is_polar": false, "nearest_neighbours_Å": {"Np–O": 1.97, "K–O": 2.46, "Ba–O": 3.13}, "neighbours": {"K": "6 O at 2.46 Å [KO₆ octahedron]", "Ba": "12 O (6 at 3.13 and 6 at 3.14 Å) [BaO₁₂ cuboctahedron]", "Np": "6 O (2 at 1.97 and 4 at 2.21 Å, the nearest two 180° apart) [NpO₆ octahedron, uneven bonds]", "O1": "2 Np at 2.21 Å (180° apart) and 4 Ba at 3.13 Å", "O2": "1 Np at 1.97 Å, 1 K at 2.46 Å and 4 Ba at 3.14 Å"}, "shortest_distances_of_other_pairs_Å": {"K–Ba": 3.83, "Ba–Np": 3.83}, "lowest_mixture_of_other_formulas": [{"formula": "BaNpO3", "space_group": "Pnma", "share_of_atoms": 0.375, "formation_energy_eV_per_atom": -3.433, "structure_is_by_analogy": true}, {"formula": "Ba3NpO6", "space_group": "P2_1/c", "share_of_atoms": 0.25, "formation_energy_eV_per_atom": -3.199, "structure_is_from": "our own calculations"}, {"formula": "Ba2NpO5", "space_group": "C2/c", "share_of_atoms": 0.2, "formation_energy_eV_per_atom": -3.254, "structure_is_from": "Alexandria"}, {"formula": "K2NpO4", "space_group": "I4/mmm", "share_of_atoms": 0.175, "formation_energy_eV_per_atom": -2.722, "structure_is_from": "the Materials Project"}], "energy_above_that_mixture_meV_per_atom": 40}, "structure": {"cell": {"a": 8.851}, "sites": [["K", "2a", 0, 0, 0], ["Ba", "8c", 0.25, 0.25, 0.25], ["Np", "6b", 0, 0.5, 0.5], ["O", "12d", 0.25, 0, 0.5], ["O", "12e", 0.2776, 0, 0]], "relaxed_in": "r²SCAN", "before_relaxation": {"source": "a calculated one from the Alexandria database", "space_group": "Im-3m", "cell": {"a": 8.906}, "sites": [["K", "2a", 0, 0, 0], ["Ba", "8c", 0.25, 0.25, 0.25], ["Np", "6b", 0, 0.5, 0.5], ["O", "12d", 0.25, 0, 0.5], ["O", "12e", 0.2776, 0, 0]]}}, "notes_on_the_results": {"notes": ["Through its 12 O, Ba shares faces with 6 Ba and 6 Np, and corners with 12 Ba. Through its 6 O, Np shares faces with 8 Ba, and corners with 4 Np (Np–O–Np 180°). That count leaves out K.", "In its magnetic order, a distortion strains the crystal by up to 0.4% and shifts atoms by up to 0.02 Å, which is averaged out in the structure that is given.", "Whether the band gap is direct is left open, since the calculated cell, of 40 atoms, is nearly 8 copies of a smaller one, whose bands it folds together. r²SCAN puts the filled 5f levels of neptunium too high and the empty ones too low, so the real gap may be much wider than r²SCAN's, as it was by 1.5 to 2 eV in our tests of three dioxides.", "Its band edges weren't searched for again with spin–orbit coupling, so its gap with that may be too wide."]}, "run_times": {"relaxation_and_ground_state": ["The learned potential PET-OMat, first guess at the structure, which DFT may not use (20 atoms): 12 s on 4 vCPUs (Intel Xeon).", "r²SCAN single point, 7 runs: from 21 s (20 atoms, 32 k-points, light settings) to 73 s (40 atoms, 16 k-points, spin-polarised, light settings) on 4 vCPUs (Intel Xeon), summing to 5.4 min.", "r²SCAN single point, 8 runs (spin-polarised): from 18 s (20 atoms, 6×6×6 k-mesh) to 2.9 min (40 atoms, 16 k-points, light settings) on 16 vCPUs, summing to 8.1 min.", "r²SCAN relaxation, 2 runs (spin-polarised): 49 s (20 atoms, 4×4×4 k-mesh, 5 steps) and 7.3 min (40 atoms, 32 k-points, 8 steps) on 16 vCPUs (Intel Xeon).", "r²SCAN single point with band energies, 3 runs (40 atoms, spin-polarised): from 2.1 min (18 k-points, bands at 10 k-points) to 7.1 min (63 k-points, bands at 57 k-points) on 16 vCPUs (Intel Xeon), summing to 14 min.", "r²SCAN+SOC single point with band energies (40 atoms, 18 k-points, bands at 10 k-points): 21 min on 16 vCPUs (Intel Xeon).", "Together these used 14 vCPU-hours."]}}